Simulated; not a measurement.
{"formula": "ZrVCo", "space_group": "Imma", "property": "electric field gradients and quadrupole couplings", "method": {"name": "r²SCAN", "program": "dft", "known_error": "In our tests on 74 crystals, none a known magnet or with a U, 83 quadrupole couplings lay typically 10% from the measured ones, but small ones can be far off, and in four salts with nearly degenerate d orbitals Fe's Mössbauer splittings were mostly 1.6 to 3 times too large."}, "notes": ["The gradients are for atoms at rest. Vzz is the tensor's principal value of largest size. A coupling is the size of eQVzz/h, for the isotope's tabulated quadrupole moment Q (Stone, IAEA, INDC(NDS)-0833, 2021).", "The gradients are those of the magnetic state, whose order, uneven filling of the orbitals or slight distortion can give a site a gradient or an asymmetry that the structure's symmetry forbids. Where it makes a site's atoms differ, the largest is given. An NQR line leaves out the hyperfine field of that order, which would split it.", "The remaining notes are on the crystal's structure and ground state.", "r²SCAN puts the magnetic metals Cr, Fe and Co too low in energy beside many of their compounds, so one that has been made can seem unstable, most of all where that element is among its competing phases."], "caution": "Some of these results are doubtful; see the notes after them.", "values": {"sites": {"Zr": {"Vzz_1e21_V_per_m2": -4.33, "asymmetry": 0.99, "isotope": "91Zr", "quadrupole_coupling_size_MHz": 18.4, "highest_NQR_line_MHz": 4.88}, "V": {"Vzz_1e21_V_per_m2": 1.06, "asymmetry": 0.69, "Vzz_axis": "at 32° to its shortest bond (to V)", "isotope": "51V", "quadrupole_coupling_size_MHz": 1.34, "highest_NQR_line_MHz": 0.273}, "Co": {"Vzz_1e21_V_per_m2": -1.53, "asymmetry": 0.17, "isotope": "59Co", "quadrupole_coupling_size_MHz": 15.5, "highest_NQR_line_MHz": 3.31}}}, "structure": {"cell": {"a": 4.893, "b": 5.199, "c": 7.044}, "sites": [["Zr", "4e", 0, 0.25, 0.6256], ["V", "4c", 0.25, 0.25, 0.25], ["Co", "4a", 0, 0, 0]], "relaxed_in": "r²SCAN", "starting_structure": "a calculated one from the Alexandria database"}, "ground_state": {"method": "r²SCAN", "program": "dft", "energy_above_hull_meV_per_atom": 53, "magnetic_order": "antiferromagnetic", "kind_of_order_is_decided_in_this_method": false}, "notes_on_the_results": {"notes": ["By Löwdin's projections, V's d orbitals hold 4.01 electrons, and dxy + dx²−y² − (dxz + dyz)/2 − dz² is −0.26, with z along the axis of Vzz. These counts move charge from anions to cations, so they compare only between sites with like neighbours, and to about 0.03 electron. A positive imbalance makes Vzz more positive, but uneven p orbitals, which aren't counted, often outweigh it.", "At Zr and Co, a coarser mesh of k-points may change the gradient by up to a quarter, or by 0.04 × 10²¹ V/m² where it is small.", "Where the asymmetry is near 1, Vzz's sign and axis say little.", "The remaining notes are on the crystal's structure and ground state.", "The magnetic order is undecided, since the lowest states are too close to rank with confidence. DFT often gives a metal weak moments that the real one lacks, so this one's may not be real."]}, "run_times": {"this_property": ["r²SCAN single point with electric field gradients, 2 runs (6 atoms, spin-polarised): 2.0 min (2,025 k-points) and 3.8 min (4,320 k-points) on 16 vCPUs (Intel Xeon).", "r²SCAN single point (6 atoms, 10×10×10 k-mesh, spin-polarised): 71 s on 16 vCPUs (Intel Xeon).", "Together these used 1.9 vCPU-hours."]}}